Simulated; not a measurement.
{"formula": "Nb6RuIn", "space_group": "Pm-3", "property": "Mössbauer parameters", "of": {"nucleus": "99Ru"}, "method": {"name": "r²SCAN", "program": "dft", "known_error": "In our tests its isomer shifts missed 11 measured ones by 0.06 mm/s on average, of a range of 1.9."}, "notes": ["The parameters are for atoms at rest. Velocities are for the γ ray of 89.4 keV.", "The isomer shift is against Ru metal, from the density at the nucleus by a straight line that is fitted to the measured shifts of 11 sites. Four of those are complex ions, which we calculated in salts of our own choice."], "values": {"sites": {"Ru": {"isomer_shift_mm_per_s": 0.13, "quadrupole_coupling_mm_per_s": 0}}}, "structure": {"cell": {"a": 5.218}, "sites": [["Nb", "6f", 0.241, 0, 0.5], ["Ru", "1a", 0, 0, 0], ["In", "1b", 0.5, 0.5, 0.5]], "relaxed_in": "r²SCAN", "starting_structure": "a calculated one, made by putting other elements into a structure from the Materials Project or the Crystallography Open Database and relaxing it with the learned potential PET-OMat"}, "ground_state": {"method": "r²SCAN", "program": "dft", "energy_above_hull_meV_per_atom": 14, "magnetic_order": "none"}, "notes_on_the_results": {"notes": ["By Löwdin's projections, Ru's d orbitals hold 7.19 electrons. These counts move charge from anions to cations, so they compare only between sites with like neighbours, and to about 0.03 electron."]}, "run_times": {"this_property": ["r²SCAN single point with electric field gradients (8 atoms, 2,662 k-points): 9 s on 16 vCPUs (AMD EPYC).", "r²SCAN single point with electric field gradients (8 atoms, 1,372 k-points): 14 s on 4 vCPUs (AMD EPYC).", "r²SCAN single point (8 atoms, 686 k-points): 13 s on 4 vCPUs (AMD EPYC).", "Together these used 4.2 vCPU-minutes."]}}